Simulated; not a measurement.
{"formula": "Fe3Al2Si4", "space_group": "Cmcm", "property": "relaxed structure and ground state", "method": {"name": "r²SCAN-L", "program": "VASP 6.6.1", "in_general": "The crystal is relaxed with density functional theory in VASP, a plane-wave PAW code, using r²SCAN-L, a meta-GGA functional that takes the density's Laplacian in place of the orbitals' kinetic energy, with spin. DFT starts from a learned potential's guess (PET-MAD or PET-OMat) where that lies near the starting structure, and from the starting structure too where the guess goes far. A few collinear magnetic orders are tried wherever a moment survives, and the relaxation keeps the starting symmetry unless such an order lowers it. All this is at 0 K, for perfectly ordered crystals, without zero-point energy, spin–orbit coupling, a Hubbard U or long-range dispersion forces. VASP gives the energies, forces and stresses, and our own optimiser moves the atoms and the cell, with the stress corrected for the finite cutoff. With moments it converges badly in VASP at these settings. In our tests on 16 small magnets a tenth of its runs failed, and only four crystals had a result after four or more hours on 16 CPUs. Four elements that it doesn't take here converged in it to energies that seem too low by over 0.1 eV per atom, and a compound could do the same.", "caveats": ["In our tests this functional took one or more elements, which it isn't run on, to energies that seem too low by over 0.1 eV per atom. A compound could do the same."]}, "values": {"volume_Å3_per_atom": 12.3, "density_g_per_cm3": 5.01, "formation_energy_eV_per_atom": -0.285, "band_gap_eV": 0.0, "magnetic_order": "none"}, "structure": {"cell": {"a": 3.628, "b": 12.169, "c": 10.032}, "sites": [["Fe", "4c", 0, 0.1479, 0.25], ["Fe", "8f", 0, 0.3507, 0.1254], ["Al", "8f", 0, 0.4424, 0.6093], ["Si", "4c", 0, 0.7606, 0.25], ["Si", "4c", 0, 0.9552, 0.25], ["Si", "8f", 0, 0.1808, 0.0143]], "relaxed_in": "r²SCAN-L", "starting_structure": "a measured one from the Crystallography Open Database", "before_relaxation": {"space_group": "Cmcm", "cell": {"a": 3.669, "b": 12.385, "c": 10.147}, "sites": [["Fe", "4c", 0, 0.1472, 0.25], ["Fe", "8f", 0, 0.351, 0.1254], ["Al", "8f", 0, 0.4425, 0.6086], ["Si", "4c", 0, 0.7604, 0.25], ["Si", "4c", 0, 0.9552, 0.25], ["Si", "8f", 0, 0.1809, 0.015]]}}, "measured": ["Measured at 293 K: a = 3.669 Å, b = 12.385 Å and c = 10.147 Å (Yanson et al., Acta Crystallographica C, 1996; COD 2005762). The relaxed volume is 3.9% smaller. In the measured cell, the relaxed fractional coordinates put every atom within 0.01 Å of its measured place."], "notes_on_the_results": {"notes": ["Relaxed Fe₃Al₂Si₄: space group Cmcm, 18 atoms in the primitive cell, 12.30 Å³ per atom, 5.01 g/cm³", "Neighbours: Fe1 has 5 Si (2 at 2.27, 1 at 2.34 and 2 at 2.40 Å), 4 Al at 2.55 Å and 2 Fe at 2.77 Å. Fe2 has 7 Si at 2.32 to 2.54 Å, 2 Fe at 2.50 and 2.77 Å and 2 Al at 2.52 and 2.61 Å. Al has 4 Fe (1 at 2.52, 2 at 2.55 and 1 at 2.61 Å), 5 Si (2 at 2.54, 2 at 2.61 and 1 at 2.85 Å) and 2 Al at 2.60 and 2.82 Å. Si1 has 6 Fe (2 at 2.27 and 4 at 2.46 Å), 3 Si (1 at 2.37 and 2 at 2.75 Å) and 2 Al at 2.85 Å. Si2 has 5 Fe (1 at 2.34 and 4 at 2.54 Å), 1 Si at 2.37 Å and 4 Al at 2.61 Å. Si3 has 4 Fe (2 at 2.32, 1 at 2.35 and 1 at 2.40 Å), 3 Si (2 at 2.49 and 1 at 2.75 Å) and 2 Al at 2.54 Å.", "Formation energy: −0.285 eV per atom, from ferromagnetic bcc Fe (space group Im-3m), fcc Al (space group Fm-3m) and Si (space group Fd-3m).", "Magnetism: no moments. No lower state came from starting with parallel or opposed spins.", "Band gap (r²SCAN-L): none, so it is a metal. Its electrons could fill whole bands, but these overlap the next by at least 1.45 eV. The density of states at the Fermi level, averaged over about 0.1 eV, is 0.22 per eV per atom."]}, "run_times": {"this_calculation": ["VASP, r²SCAN-L single point, 3 runs (18 atoms, light settings): from 9.7 min (108 k-points) to 16 min (24 k-points, spin-polarised) on 4 vCPUs (AMD EPYC), summing to 37 min.", "VASP, r²SCAN-L single point, 16 runs: from 5.5 min (18 atoms, 108 k-points, spin-polarised, light settings) to 56 min (36 atoms, 72 k-points, spin-polarised, light settings) on 16 vCPUs, summing to 5.5 h.", "The learned potential PET-OMat, finite-difference Hessian to precondition DFT's relaxation (18 atoms): 10 s on 4 vCPUs (AMD EPYC).", "VASP, r²SCAN-L relaxation (18 atoms, 96 k-points, 4 steps): 14 min on 16 vCPUs (AMD EPYC).", "VASP, r²SCAN-L single point, with its SCF unconverged, 4 runs (spin-polarised, light settings): from 83 min (18 atoms, 96 k-points) to 4.9 h (36 atoms, 48 k-points) on 16 vCPUs (AMD EPYC), summing to 13 h.", "VASP, check of an input that wasn't run, unfinished, 2 runs: 2 s each on 16 vCPUs (AMD EPYC).", "VASP, r²SCAN-L single point with band energies (18 atoms, 192 k-points, bands at 131 k-points): 12 min on 16 vCPUs (AMD EPYC).", "Together these used 300 vCPU-hours."]}}